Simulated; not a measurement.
{"formula": "LiCe2Ir4Si3", "space_group": "P-4m2", "property": "electric field gradients and quadrupole couplings", "method": {"name": "r²SCAN", "program": "dft", "known_error": "These runs use the DFT code's usual PAW data, as the ground state did."}, "notes": ["The gradients are for atoms at rest. Vzz is the tensor's principal value of largest size. A coupling is the size of eQVzz/h, for the isotope's tabulated quadrupole moment Q (Stone, IAEA, INDC(NDS)-0833, 2021). A site's number counts its element's sites in the structure's order.", "Spin–orbit coupling is left out, which can move the gradients at and beside Ce and Ir. In our tests it moved some heavy elements' by next to nothing, and Bi's in Bi₂Se₃ by over half.", "The gradients are those of the magnetic state, whose order, uneven filling of the orbitals or slight distortion can give a site a gradient or an asymmetry that the structure's symmetry forbids. Where it makes a site's atoms differ, the largest is given. An NQR line leaves out the hyperfine field of that order, which would split it.", "The remaining notes are on the crystal's structure and ground state.", "r²SCAN leaves the 4f electron of trivalent Ce at the Fermi level, which can make an insulator a metal. A partly filled 4f shell has several states in r²SCAN, and a calculation can end in one that is up to 0.1 eV per atom above the lowest.", "r²SCAN can give a metal moments that are too large, or that the real one lacks, and can choose the wrong order."], "caution": "Some of these results are doubtful; see the notes after them.", "structure": {"cell": {"a": 4.096, "c": 10.122}, "sites": [["Li", "1a", 0, 0, 0], ["Ce", "2g", 0, 0.5, 0.2426], ["Ir", "1c", 0.5, 0.5, 0.5], ["Ir", "1d", 0, 0, 0.5], ["Ir", "2g", 0, 0.5, 0.8615], ["Si", "1b", 0.5, 0.5, 0], ["Si", "2g", 0, 0.5, 0.6256]], "relaxed_in": "r²SCAN", "starting_structure": "a calculated one from the Alexandria database"}, "values": {"sites": {"Li": {"Vzz_1e21_V_per_m2": 0.06, "asymmetry": 0.0, "isotope": "7Li", "quadrupole_coupling_size_MHz": 0.062, "highest_NQR_line_MHz": 0.031}, "Ce": {"Vzz_1e21_V_per_m2": null}, "Ir1": {"Vzz_1e21_V_per_m2": 10.2, "asymmetry": 0.0, "Vzz_axis": "along c", "isotope": "191Ir", "quadrupole_coupling_size_MHz": 201, "highest_NQR_line_MHz": 101}, "Ir2": {"Vzz_1e21_V_per_m2": 8.2, "asymmetry": 0.0, "Vzz_axis": "along c", "isotope": "191Ir", "quadrupole_coupling_size_MHz": 162, "highest_NQR_line_MHz": 80.9}, "Ir3": {"Vzz_1e21_V_per_m2": 44.2, "asymmetry": 0.01, "Vzz_axis": "at right angles to c", "isotope": "191Ir", "quadrupole_coupling_size_MHz": 871, "highest_NQR_line_MHz": 436}, "Si1": {"Vzz_1e21_V_per_m2": -0.15, "asymmetry": 0.0}, "Si2": {"Vzz_1e21_V_per_m2": -1.83, "asymmetry": 0.15}}}, "ground_state": {"method": "r²SCAN", "program": "dft", "energy_above_hull_meV_per_atom": 0, "magnetic_order": "ferromagnetic", "kind_of_order_is_decided_in_this_method": false}, "notes_on_the_results": {"notes": ["In 10²¹ V/m², Vzz comes out as −7.88 (asymmetry 0.33) at Ce. That isn't given as a value, since the f shell may be partly filled, and this calculation can't be relied on for which of its orbitals are filled.", "By Löwdin's projections in the DFT code, Ir1's d orbitals hold 8.06 electrons, and dxy + dx²−y² − (dxz + dyz)/2 − dz² is −0.17, with z along the axis of Vzz; Ir2's d orbitals hold 8.06 electrons, and dxy + dx²−y² − (dxz + dyz)/2 − dz² is −0.17, with z along the axis of Vzz; Ir3's d orbitals hold 8.21 electrons, and dxy + dx²−y² − (dxz + dyz)/2 − dz² is −0.18, with z along the axis of Vzz. These counts move charge from anions to cations, so they compare only between sites with like neighbours, and to about 0.03 electron. A positive imbalance makes Vzz more positive, but uneven p orbitals, which aren't counted, often outweigh it.", "The gradient at Ir1, Ir2 and Ir3 is less sure than the known error says.", "At Li, Si1 and Si2, a coarser mesh of k-points may change the gradient by up to a quarter, or by 0.04 × 10²¹ V/m² where it is small.", "The remaining notes are on the crystal's structure and ground state.", "The magnetic order is undecided, since the lowest states are too close to rank with confidence."]}, "run_times": {"this_property": ["r²SCAN single point with electric field gradients (10 atoms, 2,312 k-points, spin-polarised): 1.8 min on 16 vCPUs (Intel Xeon).", "r²SCAN single point with electric field gradients on a coarser k-mesh as a check (10 atoms, 1,152 k-points, spin-polarised): 3.3 min on 4 vCPUs (Intel Xeon).", "r²SCAN single point (10 atoms, 576 k-points, spin-polarised): 2.4 min on 16 vCPUs (Intel Xeon).", "Together these used 80 vCPU-minutes."]}}